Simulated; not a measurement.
{"series": "Core levels of the products of the adsorption of HI on monoclinic HfO₂(-111)", "what_changes": "how the surface is ended", "about": "These values are gathered from the members' own records, and the series may have further members that aren't given here. A pair of members is compared in the methods that have both. The methods disagree on it if two put it in opposite orders, each by more than any stated margin, and it's otherwise too close to tell if one is within that margin. Signs are counted likewise. A percentage is null where the mean size is within the margin. Agreement between methods doesn't show that they're right.", "quantities": [{"quantity": "I 3d5/2 binding energy from the clean face's vacuum level, in eV", "methods_and_checks": ["Plane-wave PAW DFT in VASP 6.6.1, as the difference of total energies with and without a core hole, corrected on a surface for the hole's periodic images. Each functional takes the same structure, which r²SCAN+rVV10 in our DFT code relaxed, mostly from a learned potential's proposal. Each element's binding energies are tied to one measured line, so the functionals' agreement on their size shows little, and it's their changes between members that test them. The runs have a frozen core, and on our test molecules r²SCAN's 2p shifts of Al, Si, P and S were on average 6 to 7% larger than all-electron PySCF's, by up to 0.6 eV, and some metals' were off by as large a share or more. A small shift whose initial- and final-state parts nearly cancel can be off by a larger one. A member with unlike atoms of an element gives the sort that its note names. Unless the quantity names an element, that atom can be of another element from one member to the next, as the one that binds comes first. Outside metals each face has its own zero, its vacuum level, so a change of binding energy between faces includes that of their potentials, and spectra wouldn't show it as it stands. Members can differ in their site and coverage, and their own records have the known errors."], "members": [{"member": "bare monoclinic HfO₂(-111)", "note": "3d5/2 of I, bonded to Hf of the surface; its sort is unchecked against measurements", "r²SCAN": 624.14, "HSE06": 624.16, "PBEsol": 624.23}, {"member": "hydroxylated monoclinic HfO₂(-111), with 2.3 terminal OH and 2.3 bridging OH per nm²", "note": "3d5/2 of I, bonded to Hf of the surface; its sort is unchecked against measurements", "r²SCAN": 623.63, "HSE06": 623.65, "PBEsol": 623.73}], "agreement": {"margin": 0.1, "all methods": {"on_each_member's_sign": {"agree": 2, "disagree": 0}, "on_each_pair's_order": {"agree": 1, "disagree": 0}}, "HSE06 against r²SCAN": {"on_each_member's_sign": {"agree": 2, "disagree": 0}, "on_each_pair's_order": {"agree": 1, "disagree": 0}, "mean_difference": 0.02, "mean_absolute_difference_as_percent_of_the_mean_size": 0.0, "mean_absolute_difference_in_changes_between_members_as_percent_of_their_mean_size": 0.0}, "PBEsol against r²SCAN": {"on_each_member's_sign": {"agree": 2, "disagree": 0}, "on_each_pair's_order": {"agree": 1, "disagree": 0}, "mean_difference": 0.095, "mean_absolute_difference_as_percent_of_the_mean_size": 0.0, "mean_absolute_difference_in_changes_between_members_as_percent_of_their_mean_size": 2.0}}}, {"quantity": "shift from free HI's I bonded to H, in eV", "methods_and_checks": ["Plane-wave PAW DFT in VASP 6.6.1, as the difference of total energies with and without a core hole, corrected on a surface for the hole's periodic images. Each functional takes the same structure, which r²SCAN+rVV10 in our DFT code relaxed, mostly from a learned potential's proposal. Each element's binding energies are tied to one measured line, so the functionals' agreement on their size shows little, and it's their changes between members that test them. The runs have a frozen core, and on our test molecules r²SCAN's 2p shifts of Al, Si, P and S were on average 6 to 7% larger than all-electron PySCF's, by up to 0.6 eV, and some metals' were off by as large a share or more. A small shift whose initial- and final-state parts nearly cancel can be off by a larger one. A member with unlike atoms of an element gives the sort that its note names. Unless the quantity names an element, that atom can be of another element from one member to the next, as the one that binds comes first. Outside metals each face has its own zero, its vacuum level, so a change of binding energy between faces includes that of their potentials, and spectra wouldn't show it as it stands. Members can differ in their site and coverage, and their own records have the known errors."], "members": [{"member": "bare monoclinic HfO₂(-111)", "note": "3d5/2 of I, bonded to Hf of the surface; counted from free HI's I bonded to H; its sort is unchecked against measurements", "r²SCAN": -3.42, "HSE06": -3.4, "PBEsol": -3.33}, {"member": "hydroxylated monoclinic HfO₂(-111), with 2.3 terminal OH and 2.3 bridging OH per nm²", "note": "3d5/2 of I, bonded to Hf of the surface; counted from free HI's I bonded to H; its sort is unchecked against measurements", "r²SCAN": -3.93, "HSE06": -3.91, "PBEsol": -3.83}], "agreement": {"margin": 0.1, "all methods": {"on_each_member's_sign": {"agree": 2, "disagree": 0}, "on_each_pair's_order": {"agree": 1, "disagree": 0}}, "HSE06 against r²SCAN": {"on_each_member's_sign": {"agree": 2, "disagree": 0}, "on_each_pair's_order": {"agree": 1, "disagree": 0}, "mean_difference": 0.02, "mean_absolute_difference_as_percent_of_the_mean_size": 0.5, "mean_absolute_difference_in_changes_between_members_as_percent_of_their_mean_size": 0.0}, "PBEsol against r²SCAN": {"on_each_member's_sign": {"agree": 2, "disagree": 0}, "on_each_pair's_order": {"agree": 1, "disagree": 0}, "mean_difference": 0.095, "mean_absolute_difference_as_percent_of_the_mean_size": 2.6, "mean_absolute_difference_in_changes_between_members_as_percent_of_their_mean_size": 2.0}}}, {"quantity": "shift from the substrate's own line, of a surface atom that the species has changed, in eV", "methods_and_checks": ["Plane-wave PAW DFT in VASP 6.6.1, as the difference of total energies with and without a core hole, corrected on a surface for the hole's periodic images. Each functional takes the same structure, which r²SCAN+rVV10 in our DFT code relaxed, mostly from a learned potential's proposal. Each element's binding energies are tied to one measured line, so the functionals' agreement on their size shows little, and it's their changes between members that test them. The runs have a frozen core, and on our test molecules r²SCAN's 2p shifts of Al, Si, P and S were on average 6 to 7% larger than all-electron PySCF's, by up to 0.6 eV, and some metals' were off by as large a share or more. A small shift whose initial- and final-state parts nearly cancel can be off by a larger one. A member with unlike atoms of an element gives the sort that its note names. Unless the quantity names an element, that atom can be of another element from one member to the next, as the one that binds comes first. Outside metals each face has its own zero, its vacuum level, so a change of binding energy between faces includes that of their potentials, and spectra wouldn't show it as it stands. Members can differ in their site and coverage, and their own records have the known errors."], "members": [{"member": "bare monoclinic HfO₂(-111)", "note": "4f7/2 of surface Hf bonded to 6 O, and to I of the species; its sort is unchecked against measurements", "r²SCAN": 0.01, "HSE06": 0.02, "PBEsol": 0.01}, {"member": "hydroxylated monoclinic HfO₂(-111), with 2.3 terminal OH and 2.3 bridging OH per nm²", "note": "4f7/2 of surface Hf bonded to 6 O, and to I of the species; its sort is unchecked against measurements", "r²SCAN": 0.02, "HSE06": 0.03, "PBEsol": 0.02}], "agreement": {"margin": 0.1, "all methods": {"on_each_member's_sign": {"agree": 0, "disagree": 0, "too_close_to_tell": 2}, "on_each_pair's_order": {"agree": 0, "disagree": 0, "too_close_to_tell": 1}}, "HSE06 against r²SCAN": {"on_each_member's_sign": {"agree": 0, "disagree": 0, "too_close_to_tell": 2}, "on_each_pair's_order": {"agree": 0, "disagree": 0, "too_close_to_tell": 1}, "mean_difference": 0.01, "mean_absolute_difference_as_percent_of_the_mean_size": null, "mean_absolute_difference_in_changes_between_members_as_percent_of_their_mean_size": null}, "PBEsol against r²SCAN": {"on_each_member's_sign": {"agree": 0, "disagree": 0, "too_close_to_tell": 2}, "on_each_pair's_order": {"agree": 0, "disagree": 0, "too_close_to_tell": 1}, "mean_difference": 0.0, "mean_absolute_difference_as_percent_of_the_mean_size": null, "mean_absolute_difference_in_changes_between_members_as_percent_of_their_mean_size": null}}}]}